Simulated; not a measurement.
{"fragment": "cyclo[CH2CH2CH2CHCH2CH2CHCH]", "formula": "C8H13", "face": "IrAl(110)", "about": "Part of a network of reactions for the thermal atomic layer deposition of IrAl on itself. The slab was cut from the crystal at rev-vdW-DF2's lattice (a = 3.006 Å), and is 6.5 Å thick, with its lowest 50% of atoms held and Al and Ir outermost. In rev-vdW-DF2 it had the lowest surface energy, by only 1 to 3%, of 8 endings of 5 low-index faces that aren't polar, each in its smallest cell, at chemical potentials midway between those of the film's equilibria with its two neighbouring solids. In rev-vdW-DF2's tests of this slab with Cl, CO and an adatom, a finer k-mesh than the energies' moved an energy of adsorption by up to 0.04 eV (2.2%), a wider cell (where the site was the same) by 0.02 eV (1.0%), and more held layers by 0.08 eV (4.1%), where the percentages are of those energies' mean size.", "method": "Plane-wave PAW DFT. rev-vdW-DF2 made the structures and vibrations, from starts that learned potentials proposed, and r²SCAN+rVV10, optB88-vdW and RPBE are single points on those structures. optB88-vdW is close kin to rev-vdW-DF2, so their agreement shows little, and RPBE has no dispersion, so it binds large fragments too weakly. A star marks what is adsorbed. Each fragment is alone in its cell on a clean face, where a film that grows is crowded and rough. Energies are electronic, with no zero-point energy unless they say so. The slab is Al32Ir32, with its lowest 32 atoms held, in a cell of 1.02 nm² by 25 Å, with a dipole correction. Its k-mesh is 2×2 shifted for structures and 3×3 for energies, which are extrapolated from a Gaussian smearing of 0.2 eV. Each energy had a search for lower electronic states. rev-vdW-DF2's also tested for a magnet, and the other methods have spin only where it found one. Free molecules and solids were relaxed in rev-vdW-DF2 too, in cells and meshes of their own, and each method has one cutoff for them and the slab. Atoms count as bonded within 1.22 times the sum of their covalent radii plus 0.1 Å, and hollows of different stacking aren't told apart. Wavenumbers are with the slab held still, so by the reduced mass the stretch of a bond to one of its atoms is too low, by up to about half where that atom is much the lighter.", "search": "The learned potential PET-MAD relaxed 112 starts, which were made by docking it at random sites. It then tried 96 changes to the lowest. Another learned potential relaxed 144 more starts. DFT relaxed 4 of the proposed structures.", "known_errors": ["Against 9 binding energies of H, O and small molecules on Ru, Rh and Ir, derived from measurements, the mean absolute error was 0.33 eV (29% of the mean size) in rev-vdW-DF2, 0.49 (43%) in r²SCAN+rVV10, 0.33 (29%) in optB88-vdW and 0.29 (25%) in RPBE. In rev-vdW-DF2, all of them were too strong. RPBE's error is mostly that of NH₃ and two alkanes, which it binds too weakly or not at all. In rev-vdW-DF2, 7 differences between them of over 0.2 eV (0.61 on average) were 25% off, and 100% had the right sign. So rev-vdW-DF2 missed our pass mark (0.2 eV and 25%, with differences under 50% off and 85% right in sign). Trends between faces are barely tested. No measured case had a halogen, a precursor or a large ligand, or was on Mo or a compound.", "A random 75 early fragments were searched again, about three times as hard and from another seed. In rev-vdW-DF2 that found a state over 0.1 eV lower (3% of a mean formation energy) in 6 of them, by at most 0.8 eV. The larger ones among them had had about 50 to 65 starts on PET-MAD, where later ones have 112."], "first_starts_that_became_something_else_on_PET-MAD": {"cyclo[CCH2CH2CH2CH2CH2CH2CH]*": 6, "[CH]1[CH2][CH2][CH]2[CH2][CH2][CH2][CH]12*": 5, "[CH]1[CH2][CH2][CH2][CH]2[CH2][CH2][CH]12*": 3, "cyclo[CCH2CH2CH2CHCH2CH2CH]* + H*": 1, "others": 2}, "formation_energy_eV": {"reaction": "8 CH4(g) → cyclo[CH2CH2CH2CHCH2CH2CHCH]* + 9.5 H2(g)", "rev-vdW-DF2": 6.29, "r²SCAN+rVV10": 6.97, "optB88-vdW": 6.35, "RPBE": 9.13, "range": "2.84 eV, 40% of their mean size (0.68 eV without RPBE)", "signs": "agree"}, "in_rev-vdW-DF2": {"bonded": "C to 1 Ir (×3)", "bonds_to_the_slab_Å": {"C1–Ir(s)": [2.23], "C3–Ir(s)": [2.23], "C14–Ir(s)": [2.2]}, "own_bonds_Å": {"C1–C3": 1.44, "C3–C5": 1.52, "C5–C8": 1.53, "C8–C11": 1.53, "C11–C14": 1.54, "C14–C16": 1.53, "C1–C19": 1.52, "C16–C19": 1.53}, "bader_charge_e": -0.42, "bader_charges_e": {"C1": -0.12, "C3": -0.13, "C5": 0.04, "C8": 0.03, "C11": 0.04, "C14": -0.11, "C16": 0.02, "C19": 0.04}, "work_function_eV": {"clean": 5.22, "with_it": 4.25}, "d_band_centre_of_the_bonded_atoms_when_clean_eV": -1.69, "largest_move_of_a_slab_atom_Å": 0.25, "wavenumbers_cm-1": "66 69 92 151 194 207 243 284 325 339 369 439 474 515 585 614 702 775 791 811 836 880 929 951 980 1014 1021 1054 1104 1118 1139 1149 1185 1204 1223 1249 1265 1282 1301 1320 1324 1345 1350 1360 1393 1403 1406 1424 1427 1436 2787 2805 2846 2853 2869 2883 2900 2903 2914 2918 2920 2937 2947", "poses_and_their_eV_above_it_on_the_structures_mesh": [["C to 1 Ir (×3)", 0.0], ["C to 1 Ir (×3)", 0.11], ["C to 1 Ir (×2); C to 1 Al and 1 Ir", 0.48], ["C to 1 Ir (×2); H to 1 Ir; C to 1 Al", 0.57]], "structure_Å": "C1 0.00 0.00 2.09; H2 -0.11 -1.10 2.16; C3 -1.27 0.67 2.10; H4 -2.10 -0.06 2.13; C5 -1.61 1.84 3.01; H6 -1.40 1.47 4.04; H7 -2.71 1.96 2.97; C8 -1.03 3.24 2.88; H9 -1.56 3.85 3.63; H10 -1.41 3.70 1.94; C11 0.45 3.56 3.03; H12 0.53 4.66 2.93; H13 0.74 3.33 4.08; C14 1.55 2.95 2.13; H15 2.39 3.64 2.25; C16 2.07 1.62 2.69; H17 2.58 1.84 3.65; H18 2.90 1.25 2.05; C19 1.13 0.44 3.00; H20 1.78 -0.43 3.17; H21 0.65 0.64 3.98; Ir(s) -0.49 0.60 0.00; Ir(s) 1.27 3.09 -0.05"}, "run_times": ["a search for a fragment's poses with the learned potential PET-MAD (85 atoms): 492 s on 16 vCPUs (AMD EPYC).", "relaxations with a learned potential, and not DFT (85 atoms): 10 s on one shared H100.", "rev-vdW-DF2 relaxation of a slab, 5 runs (64 to 85 atoms): 18 to 178 s each on 16 vCPUs (AMD EPYC, Intel Xeon).", "rev-vdW-DF2 single point on a slab, with a search for lower electronic states, 3 runs (64 to 85 atoms): 13 to 202 s each on 16 vCPUs (AMD EPYC).", "r²SCAN+rVV10 single point on a slab, with a search for lower electronic states, 2 runs (64 to 85 atoms): 79 to 526 s each on 16 vCPUs (AMD EPYC, Intel Xeon).", "optB88-vdW single point on a slab, with a search for lower electronic states, 2 runs (64 to 85 atoms): 30 to 65 s each on 16 vCPUs (AMD EPYC, Intel Xeon).", "RPBE single point on a slab, with a search for lower electronic states, 2 runs (64 to 85 atoms): 19 to 26 s each on 16 vCPUs (AMD EPYC, Intel Xeon).", "rev-vdW-DF2 force constants of an adsorbate by finite differences in the DFT code, 4 runs (85 atoms): 303 to 892 s each on 16 vCPUs (AMD EPYC, Intel Xeon)."]}